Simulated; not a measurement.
{"formula": "CdPtPuO6", "space_group": "P-31c", "property": "magnetic ground state among collinear orders", "method": {"name": "r²SCAN", "program": "dft", "known_error": "On compounds of Ce, Yb and the actinides in our tests, it told rightly whether a magnet has a net moment or is an antiferromagnet in 29 of 41, and gave moments to 30 of 43 that have no magnetic order."}, "notes": ["The moments are spins alone, and a site's is that within a sphere whose radius is about 0.4 of its atom's shortest bond.", "The values with spin–orbit coupling rest on a further run, with no atom moved and the spins started along c. All the others leave it out. A small change in an actinide's spin doesn't show that the coupling matters little.", "A partly filled 5f shell has several states in r²SCAN, and a calculation can end in one that is up to 0.1 eV per atom above the lowest, with another gap and another ranking of the magnetic orders.", "The moments on plutonium are the spins alone, without the orbital moment, which opposes the spin and is usually as large or larger. The real moments on plutonium, and their order, may be quite different, or they may vanish.", "r²SCAN puts the filled 5f levels of plutonium too high and the empty ones too low, so the real gap may be much wider than r²SCAN's, as it was by 1.5 to 2 eV in our tests of three dioxides.", "With spin–orbit coupling a gap in r²SCAN is usually too narrow, so it needn't be nearer the real one than the gap without."], "caution": "Some of these results are doubtful; see the notes after them.", "structure": {"cell": {"a": 5.288, "c": 9.832}, "sites": [["Cd", "2b", 0, 0, 0], ["Pt", "2c", "1/3", "2/3", 0.25], ["Pu", "2d", "2/3", "1/3", 0.25], ["O", "12i", 0.0105, 0.3565, 0.1367]], "relaxed_in": "r²SCAN", "starting_structure": "a calculated one from the Alexandria database"}, "values": {"magnetic_order": "antiferromagnetic", "kind_of_order_is_decided_in_this_method": true, "net_moment_μB_per_formula_unit": 0.0, "site_moments_μB": {"Pt": [0.04, -0.04], "Pu": [2.21, -2.21], "O": [0.08, -0.08]}, "with_spin_orbit": {"sizes_of_spin_moments_μB": {"Pu": 2.03}}, "without_it_on_the_same_k_points": {"sizes_of_spin_moments_μB": {"Pu": 2.21}}, "list_of_orders": [{"order": "the ground state's order (spins opposed in none of the Pu–Pu pairs at 5.29 Å and all at 5.79 Å)", "energy_meV_per_magnetic_atom": -1.7}, {"order": "spins opposed in none of the Pu–Pu pairs at 5.29 Å and half at 5.79 Å", "energy_meV_per_magnetic_atom": -0.8}, {"order": "parallel spins", "energy_meV_per_magnetic_atom": 0}, {"order": "spins opposed in 2/3 of the Pu–Pu pairs at 5.29 Å and 2/3 at 5.79 Å", "energy_meV_per_magnetic_atom": 1.8}]}, "ground_state": {"method": "r²SCAN", "program": "dft", "energy_above_hull_meV_per_atom": 84}, "notes_on_the_results": {"notes": ["By their coarse meshes of k-points, the list's energies can be several meV off.", "Spins are parallel out to 5.29 Å, and opposed in all of the Pu–Pu pairs at 5.79 Å and in all at 7.84 Å. The spins form alternating (001) layers, 4.9 Å apart.", "This is the lowest state found from seven collinear starts. The list's distances and energies, per Pu, are from rougher runs with fewer k-points, on the structure relaxed from parallel spins. With the full k-points, and relaxed only where that promised a gain, this state lies 1.7 meV per Pu below parallel spins. Relaxing this order promised next to no gain, so its structure is the one to which the parallel start relaxed. The list leaves out further states, from +1.9 up.", "A run with spin–orbit coupling can settle in several states, so it was started both afresh and from the saved density of a run without the coupling. The fresh start was repeated, since it first lost the moments, and that repeat started from larger moments. The start from the density gives the values with the coupling, since it ended 88 meV per Pu atom below that repeat, which had a gap of 0.14 eV. A further start, from very small moments on Pu, ended no lower. These starts can't rule out a still lower state. Each run that read the density was on the DFT code, and its time includes a repeat of the run that saved it."]}}